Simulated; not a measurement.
{"formula": "ZnSiSb2", "space_group": "I-42d", "property": "Seebeck coefficient against doping and temperature", "of": {"carriers": "holes"}, "method": {"name": "Boltzmann equation at a constant relaxation time, on HSE06's bands with spin–orbit coupling, as our own script fitted them to its levels and r²SCAN's", "program": "The DFT code and BoltzTraP2 26.3.1", "known_error": "In our tests on 16 doped crystals with gaps under 1 eV in r²SCAN, it missed 66 measured coefficients by 20 μV/K in the median, and nine in ten by under 70."}, "notes": ["BoltzTraP2 interpolated the bands from 405 k-points that symmetry leaves distinct, and misses further points near the edges by about 2 meV.", "Each mass is that of one parabolic band with as many holes and the same conductivity or Seebeck coefficient. Those are of the holes alone, and count the undoped crystal's own among them.", "The values without an axis are for grains of all orientations side by side.", "While one sign of carrier conducts, the coefficient depends on how the relaxation time changes with energy, and not on its length. The second set of values has scattering in proportion to the density of states, which in doped crystals missed measurements by more, nearly always falling short, and sometimes had the wrong sign.", "Doping only moves the Fermi level in the static crystal's bands, which is crude at 10²¹ per cm³. Phonon drag and polarons are left out, and whether the crystal can be so doped or so heated isn't calculated.", "The remaining notes are on the crystal's structure and ground state.", "Without spin–orbit coupling, a narrow gap in r²SCAN+rVV10 of a compound of Sb, Te, Hg or Tl can be too wide as well as too narrow.", "With spin–orbit coupling a gap in r²SCAN+rVV10 is usually too narrow, so it needn't be nearer the real one than the gap without."], "caution": "Some of these results are doubtful; see the notes after them.", "values": {"net_doping_per_cm3": [1e+18, 1e+19, 1e+20, 1e+21], "seebeck_coefficient_microvolt_per_K": {"300 K": [369, 198, 69, null], "600 K": [488, 296, 134, null], "900 K": [538, 363, 187, 79]}, "seebeck_coefficient_with_scattering_by_density_of_states_microvolt_per_K": {"300 K": [256, 112, 29, null], "600 K": [390, 206, 68, null], "900 K": [458, 270, 106, 20]}, "seebeck_coefficient_by_axis_microvolt_per_K": {"a": {"300 K": [382, 202, 68, null], "600 K": [491, 297, 133, null], "900 K": [539, 363, 187, 79]}, "c": {"300 K": [348, 189, 71, null], "600 K": [483, 293, 135, null], "900 K": [536, 363, 188, 79]}}, "conductivity_over_relaxation_time_1e18_per_ohm_m_s": {"300 K": [0.1, 0.95, 8.4, null], "600 K": [0.089, 0.87, 7.9, null], "900 K": [0.082, 0.8, 7.4, 57]}, "conductivity_over_relaxation_time_by_axis_1e18_per_ohm_m_s": {"a": {"300 K": [0.094, 0.93, 8.3, null], "600 K": [0.087, 0.86, 7.8, null], "900 K": [0.081, 0.78, 7.3, 56]}, "c": {"300 K": [0.12, 0.99, 8.5, null], "600 K": [0.092, 0.9, 8.1, null], "900 K": [0.085, 0.82, 7.6, 58]}}, "undoped_seebeck_coefficient_microvolt_per_K": {"600 K": -66, "900 K": -75}, "undoped_seebeck_coefficient_with_scattering_by_density_of_states_microvolt_per_K": {"600 K": 577, "900 K": 388}, "undoped_seebeck_coefficient_by_axis_microvolt_per_K": {"a": {"600 K": -43, "900 K": -63}, "c": {"600 K": -107, "900 K": -97}}, "undoped_conductivity_over_relaxation_time_1e18_per_ohm_m_s": {"600 K": 0.00032, "900 K": 0.018}, "undoped_conductivity_over_relaxation_time_by_axis_1e18_per_ohm_m_s": {"a": {"600 K": 0.00031, "900 K": 0.018}, "c": {"600 K": 0.00034, "900 K": 0.019}}, "undoped_carriers_of_each_sign_per_cm3": {"600 K": 1800000000000000.0, "900 K": 1.1e+17}, "fermi_level_below_the_valence_band_top_eV": {"300 K": [-0.03, 0.04, 0.17, null], "600 K": [-0.14, -0.02, 0.15, null], "900 K": [-0.28, -0.1, 0.11, 0.49]}, "conductivity_mass_in_electron_masses": {"300 K": [0.28, 0.3, 0.34, null], "600 K": [0.32, 0.32, 0.36, null], "900 K": [0.35, 0.35, 0.38, 0.49]}, "seebeck_mass_in_electron_masses": {"300 K": [0.38, 0.44, 0.51, null], "600 K": [0.48, 0.49, 0.56, null], "900 K": [0.55, 0.56, 0.62, 0.92]}, "highest_power_factor_over_relaxation_time_1e10_W_per_m_K2_s": {"300 K": 4.5, "600 K": 17, "900 K": 36}, "doping_at_that_power_factor_per_cm3": {"300 K": 3e+19, "600 K": 9e+20, "900 K": 1e+21}, "seebeck_coefficient_at_that_power_factor_microvolt_per_K": {"300 K": 121, "600 K": 58, "900 K": 81}, "with_a_coefficient_of_at_least_100_microvolt_per_K": {"highest_power_factor_over_relaxation_time_1e10_W_per_m_K2_s": {"600 K": 15, "900 K": 35}, "doping_at_that_power_factor_per_cm3": {"600 K": 2e+20, "900 K": 5e+20}, "seebeck_coefficient_at_that_power_factor_microvolt_per_K": {"600 K": 101, "900 K": 102}}, "gap_of_these_bands_eV": 1.02}, "structure": {"cell": {"a": 6.038, "c": 11.898}, "sites": [["Zn", "4a", 0, 0, 0], ["Si", "4b", 0, 0, 0.5], ["Sb", "8d", 0.2541, 0.25, 0.125]], "relaxed_in": "r²SCAN+rVV10", "starting_structure": "a calculated one from the Alexandria database"}, "ground_state": {"method": "r²SCAN+rVV10", "program": "dft", "energy_above_hull_meV_per_atom": 40, "magnetic_order": "none"}, "notes_on_the_results": {"notes": ["The bands are r²SCAN's, corrected by a fit to HSE06's own levels at 52 k-points. Near the edges the fit misses a point that is left out of it by about 7 meV, on average.", "The bands have a gap of 1.02 eV, against a gap of 0.67 eV in r²SCAN with spin–orbit coupling.", "Within 0.3 eV of their top, the valence bands have maxima at Γ (one valley) and at Γ (one valley, 0.05 eV lower).", "The undoped crystal's own electrons and holes change the coefficient by 10 μV/K or more up to 10¹⁸ per cm³ at 900 K, and the second set's often at heavier doping and lower temperature too. Those values hang on the gap, and on giving electrons and holes the same relaxation time.", "The undoped values hang on the gap, and the coefficient above all on the assumption that electrons and holes have the same relaxation time. At 600 and 900 K the two sets disagree even in its sign, so the bands alone don't settle it. At 600 K they hold only for a perfect crystal, since a real one's defects can outnumber so few carriers. At 600 K the coefficient can be tens of μV/K off, since the sums count no state over 18 kT from the Fermi level. At 300 K the gap is too wide for the sums to give them.", "A null Seebeck coefficient at one doping is where the Fermi level would lie over 0.5 eV beyond the gap, which wasn't calculated.", "The highest power factor is sought among the dopings of 10¹⁷ to 10²¹ per cm³ that give the coefficient the carriers' own sign, and leave the Fermi level within 0.5 eV of the gap. At 600 and 900 K its coefficient is under 100 μV/K in size, so the carriers' own conduction of heat would leave a poor thermoelectric."]}, "run_times": {"this_property": ["r²SCAN single point, 2 runs (8 atoms): 7 s (75 k-points) and 12 s (200 k-points) on 4 vCPUs (AMD EPYC).", "r²SCAN single point with band energies, 2 runs (8 atoms, 5×5×5 k-mesh): 12 s (bands at 24 k-points) and 17 s (bands at 70 k-points) on 4 vCPUs (AMD EPYC).", "r²SCAN+SOC single point with band energies, 7 runs (8 atoms, 5×5×5 k-mesh): from 9 s (bands at 4 k-points) to 38 s (bands at 124 k-points) on 16 vCPUs (AMD EPYC), summing to 2.8 min.", "Gaussian-process model of a hybrid's correction to the bands, 3 runs: 2 to 3 s each on 4 vCPUs (AMD EPYC), summing to 8 s.", "HSE06+SOC single point with band energies, 2 runs (8 atoms, 16 k-points, light settings): 2.6 min (bands at 20 k-points) and 3.1 min (bands at 27 k-points) on 16 vCPUs (AMD EPYC).", "BoltzTraP2, band interpolation and Boltzmann transport (8 atoms, 18 bands, 405 irreducible k-points): 13 s on 4 vCPUs (AMD EPYC).", "BoltzTraP2, band interpolation and search for valleys (8 atoms, 18 bands, 405 irreducible k-points): 12 s on 4 vCPUs (AMD EPYC).", "Together these used 2.4 vCPU-hours."]}}